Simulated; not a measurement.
{"formula": "MgZnSe2", "space_group": "Cm", "property": "band gap", "method": {"name": "HSE06, without phonons or spin–orbit coupling, but for the values that name the coupling", "program": "dft", "known_error": "In our tests on 150 semiconductors to which it gave 1 to 4 eV, HSE06 missed the measured gap by 0.3 eV on average, and was up to about 1 eV too narrow in ionic ones."}, "notes": ["The change that spin–orbit coupling makes to the gap is from HSE06 made self-consistent with it.", "In our tests on 16 gaps under 4 eV, HSE06 with the coupling was 0.2 eV narrower than measured on average, and it can be 1 eV narrower in an ionic crystal."], "structure": {"cell": {"a": 13.559, "b": 4.079, "c": 7.104, "beta": 99.85}, "sites": [["Mg", "2a", 0, 0, 0], ["Mg", "2a", 0.2462, 0, 0.7406], ["Zn", "2a", 0.4946, 0, 0.492], ["Zn", "2a", 0.7485, 0, 0.2498], ["Se", "2a", 0.1914, 0, 0.0687], ["Se", "2a", 0.4372, 0, 0.8004], ["Se", "2a", 0.6782, 0, 0.5455], ["Se", "2a", 0.9321, 0, 0.3162]], "relaxed_in": "r²SCAN+rVV10", "starting_structure": "a calculated one from the Alexandria database"}, "values": {"band_gap_eV": 3.0, "gap_type": "direct", "valence_top_at": "Γ", "conduction_bottom_at": "Γ", "least_direct_gap_eV": 3.0, "band_gap_with_spin_orbit_eV": 2.86, "least_direct_gap_with_spin_orbit_eV": 2.86}, "ground_state": {"method": "r²SCAN+rVV10", "program": "dft", "energy_above_hull_meV_per_atom": 26, "band_gap_eV": 2.5, "magnetic_order": "none"}, "run_times": {"this_property": ["HSE06 single point, 2 runs (8 atoms): 32 s (48 k-points) and 49 s (64 k-points) on 16 vCPUs (AMD EPYC).", "r²SCAN+SOC single point with band energies (8 atoms, 36 k-points, with a search for the band edges): 3.2 min on 16 vCPUs (AMD EPYC).", "HSE06+SOC single point (8 atoms, 48 k-points): 5.2 min on 16 vCPUs (AMD EPYC).", "r²SCAN single point, 2 runs (8 atoms): 7 s (60 k-points) and 17 s (225 k-points) on 4 vCPUs (AMD EPYC).", "r²SCAN single point with band energies, 2 runs (8 atoms, 60 k-points): 9 s (bands at 5 k-points) and 27 s (bands at 108 k-points) on 4 vCPUs (AMD EPYC).", "Together these used 2.7 vCPU-hours."]}}